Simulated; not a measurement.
{"formula": "RbSe3S", "space_group": "P-1", "property": "orbital make-up of the electronic states", "method": {"name": "r²SCAN+rVV10, with Löwdin's projections of the states", "program": "our DFT code", "known_error": "In our tests on 61 crystals, our DFT code and VASP agreed within 0.05 eV on a centre and 1 point on a share nine times in ten, but another choice of orbitals often changes a share by 10 to 60% of itself, and typically moves a centre by 0.1 eV, or by 0.3 for an early metal's d and 0.7 for a metal's p."}, "notes": ["Our DFT code projects the states on free atoms' orbitals, made orthogonal by Löwdin's method, and our own script averages over energy, so counts and shares are approximate.", "A shell's centre is the mean energy of the middle 80% of its filled states, over all its element's atoms, and its marks are the means around their 10% and 90% points. Its count includes its share of the bonds, so a formally empty shell has one too.", "Energies are from the valence-band top, and states are counted down to −17 eV. A shell may have gaps between its marks, so its centre is a mean and needn't be a level. Weight in a distant band can pull a mark far out, and the centre too.", "The shares of the highest filled and the lowest empty state are means over any states that are degenerate with them. Those within 0.3 eV can differ, since a flatter band nearby can outweigh that state.", "The rest of the states lies in shells that aren't named, such as most elements' outer s, or in no orbital, as between the atoms. Most metals' empty p shells aren't projected on, so their neighbours' counts and shares take in part of that weight.", "These states are calculated without spin–orbit coupling, which would split Rb 4p and Se 4p."], "caution": "The crystal's structure or ground state is in some doubt; see the notes after the results.", "values": {"filled_shells": {"Rb 4p": {"electrons_per_atom": 6.0, "centre_eV": -10.92, "lower_mark_eV": -11.2, "upper_mark_eV": -10.7}, "Se 4p": {"electrons_per_atom": 4.2, "centre_eV": -3.38, "lower_mark_eV": -7.8, "upper_mark_eV": -0.7}, "S 3p": {"electrons_per_atom": 4.4, "centre_eV": -3.44, "lower_mark_eV": -6.9, "upper_mark_eV": -1.6}}, "shares_within_0.3_eV_of_the_valence_band_top_percent": {"Se 4p": 94, "S 3p": 3, "the rest": 3}, "shares_within_0.3_eV_of_the_conduction_band_bottom_percent": {"Se 4p": 60, "S 3p": 34, "the rest": 6}, "shares_of_the_highest_filled_state_percent": {"Se 4p": 96, "S 3p": 1, "the rest": 2}, "shares_of_the_lowest_empty_state_percent": {"Se 4p": 58, "S 3p": 36, "the rest": 6}}, "structure": {"cell": {"a": 6.119, "b": 6.681, "c": 8.327, "alpha": 98.4, "beta": 109.84, "gamma": 91.95}, "sites": [["Rb", "2i", 0.1696, 0.2406, 0.3317], ["Se", "2i", 0.1132, 0.7124, 0.1702], ["Se", "2i", 0.2374, 0.768, 0.469], ["Se", "2i", 0.487, 0.7461, 0.1277], ["S", "2i", 0.4103, 0.68, 0.8602]], "relaxed_in": "r²SCAN+rVV10", "starting_structure": "a calculated one from the Alexandria database"}, "ground_state": {"method": "r²SCAN+rVV10", "program": "our DFT code", "energy_above_hull_meV_per_atom": 77, "magnetic_order": "none"}, "notes_on_the_results": {"notes": ["The highest energy at which Rb 4p holds most of the states is −10.66 eV, with no empty range between that and the next filled states.", "The remaining notes are on the crystal's structure and ground state.", "The crystal's relaxation moved far from the starting structure.", "In r²SCAN+rVV10, a gap as narrow as this crystal's is often half the real one, or less."]}, "run_times": {"this_property": ["Our DFT code, r²SCAN+rVV10 single point with density of states (10 atoms, 100 k-points, 630-point k-mesh for the density of states): 1.8 min on 16 vCPUs (Intel Xeon)."]}}